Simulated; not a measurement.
{"series": "addition to dangling bonds, as the site's atoms change (reaction: SnCl₂(g) → SnCl₂*; crystal: Si; face: (001)-2×1; cover of the other sites: H; site: the two atoms of one dimer)", "what_changes": "the site's atoms", "about": "These values are gathered from the members' own records, and the series may have further members that aren't given here. A pair of members is compared in the methods that have both. The methods disagree on it if two put it in opposite orders, each by more than any stated margin, and it's otherwise too close to tell if one is within that margin. Signs are counted likewise. A percentage is null where the mean size is within the margin. Agreement between methods doesn't show that they're right.", "quantities": [{"quantity": "the reaction energy, in eV", "methods_and_checks": ["Plane-wave PAW DFT on slabs in VASP 6.6.1, with no zero-point terms. A learned potential proposed the structures, r²SCAN+rVV10 converged them, and any other method is a single point on those. This sort of step missed our check against measurements. Against the measured activation energy of acetylene's sticking on Si(001), with zero-point terms added and the lowest of our mechanisms, r²SCAN+rVV10 was 0.50 eV too low (311% of its size). On the same structures the error was 0.48 eV (302%) in HSE06-D3(BJ), 0.41 eV (255%) in rev-vdW-DF2, 0.01 eV (6%) in RPBE. An apparent activation energy of sticking is only a rough measure of the saddle's energy from the gas. These checks, and any counts of repeated searches, are from calculations in our DFT code, another code. On our DFT code's structures for 81 cases, VASP's barriers and energies differed from that code's by a mean 0.016 eV in r²SCAN+rVV10 (1.4% of their mean size), by 0.009 eV or less in HSE06-D3(BJ) and RPBE (under 1%), and by 0.031 eV in rev-vdW-DF2 (3%). In the 38 quickest of 64 cases that were repeated whole, r²SCAN+rVV10's values differed by a median 0.013 eV (1%). But three of those searches ended with another path or site, and had values up to fourfold, or 1.5 eV, apart. RPBE has no dispersion term, so can put a state that dispersion binds, as it does a large adsorbed molecule, far too high. The methods' agreement is therefore also counted without it. A value “on a cluster” is a hybrid's on the slab, corrected to the named method on a cluster that is cut from it, and so isn't independent of that hybrid's."], "members": [{"member": "at the two atoms of one dimer (bare Ge and bare Ge)", "r²SCAN+rVV10": -1.34, "HSE06-D3(BJ)": -1.42, "rev-vdW-DF2": -0.98, "RPBE": -0.37, "ωB97M-V on a cluster": -1.16}, {"member": "at the two atoms of one dimer (bare Si and bare Si)", "r²SCAN+rVV10": -1.57, "HSE06-D3(BJ)": -1.65, "rev-vdW-DF2": -1.25, "RPBE": -0.68, "ωB97M-V on a cluster": -1.4}], "agreement": {"margin": 0.03, "all methods but RPBE and ωB97M-V on a cluster": {"on_each_member's_sign": {"agree": 2, "disagree": 0}, "on_each_pair's_order": {"agree": 1, "disagree": 0}}, "all methods": {"on_each_member's_sign": {"agree": 2, "disagree": 0}, "on_each_pair's_order": {"agree": 1, "disagree": 0}}, "HSE06-D3(BJ) against r²SCAN+rVV10": {"on_each_member's_sign": {"agree": 2, "disagree": 0}, "on_each_pair's_order": {"agree": 1, "disagree": 0}, "mean_difference": -0.08, "mean_absolute_difference_as_percent_of_the_mean_size": 5.5, "mean_absolute_difference_in_changes_between_members_as_percent_of_their_mean_size": 0.0}, "rev-vdW-DF2 against r²SCAN+rVV10": {"on_each_member's_sign": {"agree": 2, "disagree": 0}, "on_each_pair's_order": {"agree": 1, "disagree": 0}, "mean_difference": 0.34, "mean_absolute_difference_as_percent_of_the_mean_size": 23.4, "mean_absolute_difference_in_changes_between_members_as_percent_of_their_mean_size": 17.4}, "RPBE against r²SCAN+rVV10": {"on_each_member's_sign": {"agree": 2, "disagree": 0}, "on_each_pair's_order": {"agree": 1, "disagree": 0}, "mean_difference": 0.93, "mean_absolute_difference_as_percent_of_the_mean_size": 63.9, "mean_absolute_difference_in_changes_between_members_as_percent_of_their_mean_size": 34.8}, "ωB97M-V on a cluster against r²SCAN+rVV10": {"on_each_member's_sign": {"agree": 2, "disagree": 0}, "on_each_pair's_order": {"agree": 1, "disagree": 0}, "mean_difference": 0.175, "mean_absolute_difference_as_percent_of_the_mean_size": 12.0, "mean_absolute_difference_in_changes_between_members_as_percent_of_their_mean_size": 4.3}}}]}